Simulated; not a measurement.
{"formula": "Ba3Sb4O", "space_group": "P2_1/c", "property": "orbital make-up of the electronic states", "method": {"name": "r²SCAN+rVV10, with Löwdin's projections of the states", "program": "our DFT code", "known_error": "In our tests on 61 crystals, our DFT code and VASP agreed within 0.05 eV on a centre and 1 point on a share nine times in ten, but another choice of orbitals often changes a share by 10 to 60% of itself, and typically moves a centre by 0.1 eV, or by 0.3 for an early metal's d and 0.7 for a metal's p."}, "notes": ["Our DFT code projects the states on free atoms' orbitals, made orthogonal by Löwdin's method, and our own script averages over energy, so counts and shares are approximate.", "A shell's centre is the mean energy of the middle 80% of its filled states, over all its element's atoms, and its marks are the means around their 10% and 90% points. Its count includes its share of the bonds, so a formally empty shell has one too.", "What a shell has below the lowest energy that is counted, as in the 2s bands of N, O and F, is left out, so its count can be short.", "Energies are from the valence-band top, and states are counted down to −12 eV, or −17 for Ba 5p and Sb 5s. A shell may have gaps between its marks, so its centre is a mean and needn't be a level. Weight in a distant band can pull a mark far out, and the centre too.", "The shares of the highest filled and the lowest empty state are means over any states that are degenerate with them. Those within 0.3 eV can differ, since a flatter band nearby can outweigh that state.", "The rest of the states lies in shells that aren't named, such as most elements' outer s, or in no orbital, as between the atoms. Most metals' empty p shells aren't projected on, so their neighbours' counts and shares take in part of that weight.", "The empty d shell of Ba is projected on for the shares, and not for the counts.", "The d shell of Ba is wide enough to take in part of the neighbours' states, so its weight in the filled states can be too high.", "These states are calculated without spin–orbit coupling, which would split Ba 5p and Sb 5p.", "The remaining notes are on the crystal's structure and ground state.", "Without spin–orbit coupling, a narrow gap in r²SCAN+rVV10 of a compound of Sb, Te, Hg or Tl can be too wide as well as too narrow."], "structure": {"cell": {"a": 7.003, "b": 12.828, "c": 13.003, "beta": 112.5}, "sites": [["Ba", "4e", 0.1125, 0.0536, 0.2228], ["Ba", "4e", 0.2957, 0.5586, 0.0463], ["Ba", "4e", 0.3131, 0.2325, 0.981], ["Sb", "4e", 0.1523, 0.1564, 0.6864], ["Sb", "4e", 0.2036, 0.7298, 0.7642], ["Sb", "4e", 0.2208, 0.6544, 0.5627], ["Sb", "4e", 0.4325, 0.0165, 0.8422], ["O", "4e", 0.3331, 0.0872, 0.4216]], "relaxed_in": "r²SCAN+rVV10", "starting_structure": "a calculated one from the Materials Project"}, "values": {"filled_shells": {"Ba 5p": {"electrons_per_atom": 5.9, "centre_eV": -13.12, "lower_mark_eV": -13.5, "upper_mark_eV": -12.2}, "Sb 5s": {"electrons_per_atom": 1.8, "centre_eV": -8.84, "lower_mark_eV": -10.7, "upper_mark_eV": -5.4}, "Sb 5p": {"electrons_per_atom": 3.8, "centre_eV": -2.07, "lower_mark_eV": -4.8, "upper_mark_eV": -0.5}, "O 2p": {"electrons_per_atom": 5.2, "centre_eV": -2.73, "lower_mark_eV": -3.0, "upper_mark_eV": -2.4}}, "shares_within_0.3_eV_of_the_valence_band_top_percent": {"Sb 5p": 75, "Ba 5d": 16, "Sb 5s": 3, "O 2p": 2, "the rest": 5}, "shares_within_0.3_eV_of_the_conduction_band_bottom_percent": {"Sb 5p": 56, "Ba 5d": 26, "Sb 5s": 10, "O 2p": 1, "the rest": 8}, "shares_of_the_highest_filled_state_percent": {"Sb 5p": 77, "Ba 5d": 15, "Sb 5s": 2, "O 2p": 2, "the rest": 4}, "shares_of_the_lowest_empty_state_percent": {"Sb 5p": 55, "Ba 5d": 26, "Sb 5s": 13, "the rest": 7}}, "ground_state": {"method": "r²SCAN+rVV10", "program": "our DFT code", "energy_above_hull_meV_per_atom": 0, "magnetic_order": "none"}, "notes_on_the_results": {"notes": ["The highest energy at which Ba 5p holds most of the states is −12.21 eV, and the next band begins 1.20 eV above that."]}, "run_times": {"this_property": ["Our DFT code, r²SCAN+rVV10 single point with density of states, 2 runs (32 atoms, 45 k-points, 200-point k-mesh for the density of states): 3.3 to 3.4 min each on 16 vCPUs (AMD EPYC).", "Of these, the runs added for the analysis of the shells (methods run: r²SCAN+rVV10) used 54 vCPU-minutes.", "Of these, the runs added for the analysis of the band edges (methods run: r²SCAN+rVV10) used 53 vCPU-minutes.", "A calculation may also rest on runs that weren't added for it."]}}